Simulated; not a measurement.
{"formula": "ScCoRhGa", "space_group": "F-43m", "property": "plasma frequency and Fermi velocity", "method": {"name": "r²SCAN", "program": "The DFT code and BoltzTraP2 26.3.1", "known_error": "In our tests on 28 metals, its plasma frequencies missed the measured ones by 13% in the median and were mostly too high, most of all in the magnets Fe and FeSn, at 1.7 and 2.6 times the measured."}, "notes": ["BoltzTraP2 interpolated the bands from 4641 irreducible k-points. The sums over the Fermi surface are at 300 K, without spin–orbit coupling, averaged over magnetic domains. The plasma frequency is Drude's, unscreened. All electrons are taken to have one mean free path λ, which isn't calculated. Correlations that make electrons heavier are left out.", "These are the figures of the magnetic order that is given, and can change much with that order.", "The remaining notes are on the crystal's structure and ground state.", "r²SCAN puts the magnetic metals Cr, Fe and Co too low in energy beside many of their compounds, so one that has been made can seem unstable, most of all where that element is among its competing phases.", "r²SCAN can give a metal moments that are too large, or that the real one lacks, and can choose the wrong order."], "caution": "The crystal's structure or ground state is in some doubt; see the notes after the results.", "structure": {"cell": {"a": 6.092}, "sites": [["Sc", "4a", 0, 0, 0], ["Co", "4c", 0.25, 0.25, 0.25], ["Rh", "4d", 0.75, 0.75, 0.75], ["Ga", "4b", 0.5, 0.5, 0.5]], "relaxed_in": "r²SCAN", "starting_structure": "a calculated one from the Open Quantum Materials Database"}, "values": {"plasma_frequency_eV": 2.82, "rms_fermi_velocity_1e5_m_per_s": 4.05, "resistivity_times_mean_free_path_1e-16_ohm_m2": 28.1}, "ground_state": {"method": "r²SCAN", "program": "dft", "energy_above_hull_meV_per_atom": 47, "magnetic_order": "antiferromagnetic"}, "notes_on_the_results": {"notes": ["On their own k-mesh, these sums have 0.26 states per eV and atom at the Fermi level.", "The remaining notes are on the crystal's structure and ground state.", "In its magnetic order, a distortion strains the crystal by up to 0.4%, which is averaged out in the structure that is given."]}, "run_times": {"this_property": ["r²SCAN single point with band energies, 22 runs (16 atoms, 1,024 k-points, spin-polarised): from 47 s (bands at 46 k-points) to 3.1 min (bands at 422 k-points) on 16 vCPUs (AMD EPYC), summing to 52 min.", "BoltzTraP2, band interpolation and Boltzmann transport, 4 runs (16 atoms, 20 bands): from 6 s (100 irreducible k-points) to 24 s (1,590 irreducible k-points) on 4 vCPUs, summing to 44 s.", "BoltzTraP2, band interpolation and Boltzmann transport (16 atoms, 20 bands, 4,641 irreducible k-points): 2.5 min on 32 vCPUs (AMD EPYC).", "Together these used 15 vCPU-hours."]}}